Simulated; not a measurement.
{"formula": "VCo2Ni", "space_group": "P4/mmm", "property": "relaxed structure and formation energy", "method": {"name": "r²SCAN", "program": "dft", "known_error": "On magnetic metals in our tests, it missed measured formation enthalpies by 0.08 eV per atom and volumes by 2% on average. Its competing phases and elements may have used any of our builds. Put on one zero, their energies agreed within 0.13 meV per atom in nine of ten, but about one magnetic run in fifty ended in another state."}, "notes": ["A learned potential took the relaxation's first steps, and DFT finished it. No distortion of lower symmetry was looked for, except any that an order of spins or orbitals brings, so the crystal may be unstable against one.", "The hull is built from a list of measured and predicted phases of these elements, in the same method. Most of those were relaxed by a learned potential and then loosely by DFT, which in a few left the potential's cell as it was.", "In our tests the cohesive energies of 22 transition metals missed by 0.4 eV per atom on average, and a compound carries its elements' errors in proportion.", "The states at the Fermi level are averaged over about 0.1 eV.", "The formation energy is relative to bcc V, ferromagnetic fcc Co (lower in r²SCAN than its usual form) and ferromagnetic fcc Ni.", "r²SCAN puts the magnetic metals Cr, Fe and Co too low in energy beside many of their compounds, so one that has been made can seem unstable, most of all where that element is among its competing phases. In our tests, the formation energies of CoSb, Co₂P, Zr₂Co, HfCo₂, FeGe, FeSi and Cr₃Si lay about 0.1 to 0.2 eV per atom above measured ones, but those of Pt's alloys with Cr or Fe (CrPt₃, FePt, FePt₃ and Fe₃Pt) lay about as far below.", "r²SCAN can give a metal moments that are too large, or that the real one lacks, and can choose the wrong order."], "structure": {"cell": {"a": 3.533, "c": 3.485}, "sites": [["V", "1a", 0, 0, 0], ["Co", "2e", 0, 0.5, 0.5], ["Ni", "1c", 0.5, 0.5, 0]], "relaxed_in": "r²SCAN", "before_relaxation": {"source": "a calculated one from the Alexandria database", "space_group": "P4/mmm", "cell": {"a": 3.575, "c": 3.453}, "sites": [["V", "1a", 0, 0, 0], ["Co", "2e", 0, 0.5, 0.5], ["Ni", "1c", 0.5, 0.5, 0]]}}, "values": {"formation_energy_eV_per_atom": -0.105, "energy_above_hull_meV_per_atom": 21, "cohesive_energy_eV_per_atom": 4.8, "band_gap_eV": 0.0, "states_at_fermi_level_per_eV_per_atom": 0.37, "unenhanced_sommerfeld_coefficient_mJ_per_K2_per_mol_of_atoms": 0.88, "density_g_per_cm3": 8.68, "volume_Å3_per_atom": 10.88, "magnetic_order": "ferrimagnetic", "kind_of_order_is_decided_in_this_method": true, "net_moment_μB_per_formula_unit": 0.89, "dimensions_of_bonding": 3, "is_polar": false, "nearest_neighbours_Å": {"Co–Ni": 2.48, "V–Co": 2.48}, "neighbours": {"V": "8 Co at 2.48 Å and 4 Ni at 2.50 Å [cuboctahedron]", "Co": "4 V at 2.48 Å, 4 Ni at 2.48 Å and 4 Co at 2.50 Å [cuboctahedron]", "Ni": "8 Co at 2.48 Å and 4 V at 2.50 Å [cuboctahedron]"}, "shortest_distances_of_other_pairs_Å": {"V–V": 3.49, "Ni–Ni": 3.49}, "lowest_mixture_of_other_formulas": [{"formula": "VCo", "space_group": "Pm-3m", "share_of_atoms": 0.333, "formation_energy_eV_per_atom": -0.155, "structure_is_from": "the Materials Project"}, {"formula": "VNi3", "space_group": "I4/mmm", "share_of_atoms": 0.333, "formation_energy_eV_per_atom": -0.223, "structure_is_from": "the Materials Project"}, {"formula": "Co", "share_of_atoms": 0.333}], "energy_above_that_mixture_meV_per_atom": 21}, "notes_on_the_results": {"notes": ["Another structure of this formula, one from the Materials Project in space group R-3m, lies 7 meV per atom below the crystal. That structure has a formation energy of −0.112 eV per atom and 10.9 Å³ per atom, and is listed with 12 atoms in its primitive cell. On its own mesh of k-points, that structure's gap is zero in r²SCAN. The Materials Project or the COD lists a sample in that space group."]}, "run_times": {"relaxation_and_ground_state": ["The learned potential PET-OMat, first guess at the structure, which DFT may not use (4 atoms): 11 s on 4 vCPUs (AMD EPYC).", "r²SCAN single point, 3 runs (spin-polarised): from 8 s (4 atoms, 200 k-points) to 48 s (8 atoms, 384 k-points, light settings) on 4 vCPUs (AMD EPYC), summing to 95 s.", "r²SCAN relaxation, 2 runs (4 atoms, 864 k-points): 11 s (6 steps) and 12 s (spin-polarised, 7 steps) on 4 vCPUs (AMD EPYC).", "r²SCAN relaxation, 2 runs (4 atoms, 4,732 k-points, 5 steps): 15 s and 17 s (spin-polarised) on 16 vCPUs.", "r²SCAN single point, 11 runs (light settings): from 4 s (4 atoms, 686 k-points) to 22 s (8 atoms, 360 k-points, spin-polarised) on 4 vCPUs (AMD EPYC), summing to 1.8 min.", "r²SCAN relaxation, 2 runs (4 atoms, 864 k-points, spin-polarised, 8 steps): 1.9 to 2.0 min each on 16 vCPUs (AMD EPYC).", "r²SCAN single point with band energies (4 atoms, 4,732 k-points, bands at 410 k-points, spin-polarised): 11 s on 16 vCPUs (AMD EPYC).", "Together these used 90 vCPU-minutes."]}}